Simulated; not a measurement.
{"formula": "IrCuAl2", "space_group": "Cmme", "property": "surface energy and work function", "of": {"face": "(0 0 1)", "terminations": ["2 Cu, with Al at 0.90 Å beneath it as cut", "Al, with Ir at 0.77 Å beneath it as cut"]}, "method": {"name": "r²SCAN on a slab", "program": "dft", "known_error": "In our r²SCAN tests, work functions were 0.2 eV too low on average and up to 0.7 (37 faces of 16 crystals), and five elements' mean surface energies within 21% of measurement; compounds' are untested."}, "notes": ["The surface stress is rough: in our test on one face of a metal, it went from 0.8 to 1.9 N/m with the mesh and the thickness.", "The cut breaks 29.4 Cu–Al (2.54 to 2.60 Å), 19.6 Ir–Cu (2.90 Å) and 9.8 Ir–Al (2.56 Å) bonds per nm², for the two new faces together.", "The slab's two sides differ, so its energy and stress are their means, and any pair of numbers is in the order of the terminations.", "The slab is bare and stoichiometric. A learned potential (PET-OMat) chose its cut and starting positions, from which r²SCAN relaxed it, with its middle held. A reconstruction may have been missed, and no other thickness was tried.", "The values leave out spin–orbit coupling."], "values": {"mean_surface_energy_J_per_m2": 2.15, "work_function_eV": [4.25, 4.91], "mean_tensile_surface_stress_averaged_over_directions_N_per_m": 1.2, "outer_atoms_move_out_from_slab_middle_A": [{"Cu": -0.21}, {"Al": -0.1}]}, "structure": {"cell": {"a": 5.071, "b": 8.055, "c": 5.204}, "sites": [["Ir", "4g", 0, 0.25, 0.3195], ["Cu", "4a", 0.25, 0, 0], ["Al", "4b", 0.25, 0, 0.5], ["Al", "4g", 0, 0.25, 0.8279]], "relaxed_in": "r²SCAN", "starting_structure": "a calculated one from the Materials Project", "slab": {"atoms": 24, "thickness_A": 15.6, "surface_cell": {"a": 4.76, "b": 4.76, "gamma": 115.6}}}, "ground_state": {"method": "r²SCAN", "program": "dft", "energy_above_hull_meV_per_atom": 0, "magnetic_order": "none"}, "notes_on_the_results": {"notes": ["Another cut of this face gives 2.02 J/m²."]}, "run_times": {"this_property": ["The learned potential PET-OMat, first guess at the structure, which DFT may not use (8 atoms): 6 s on 4 vCPUs (AMD EPYC).", "The learned potential PET-OMat, screening and relaxations of candidate slabs, 3 runs (at most 112 atoms): from 33 s (1 face) to 97 s (13 faces) on 16 vCPUs (Intel Xeon), summing to 2.8 min.", "r²SCAN relaxation in a fixed cell, 4 runs (cell with vacuum): from 21 s (24 atoms, 56 k-points, 4 steps) to 59 s (48 atoms, 40 k-points, 5 steps) on 16 vCPUs (AMD EPYC), summing to 2.1 min.", "r²SCAN single point, 8 runs: from 11 s (8 atoms, 1,872 k-points) to 68 s (48 atoms, 77 k-points, cell with vacuum) on 16 vCPUs (AMD EPYC), summing to 3.8 min.", "Together these used 2.3 vCPU-hours.", "These runs were for 4 cuts of its faces together."]}}